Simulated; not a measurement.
{"fragment": "SiF", "formula": "SiF", "face": "Mo(321)", "about": "Part of a network of reactions for the thermal atomic layer deposition of Mo on itself. The slab was cut from the crystal at rev-vdW-DF2's lattice (a = 3.149 Å), and is 8.2 Å thick, with its lowest 45% of atoms held. It has narrow (110) terraces, between close-packed steps. In rev-vdW-DF2's tests of this slab with Cl, CO and an adatom, a finer k-mesh than the energies' moved an energy of adsorption by up to 0.02 eV (0.9%), a wider cell (where the site was the same) by 0.010 eV (0.5%), and more held layers by 0.007 eV (0.4%), where the percentages are of those energies' mean size.", "method": "Plane-wave PAW DFT. rev-vdW-DF2 made the structures and vibrations, from starts that learned potentials proposed, and r²SCAN+rVV10, optB88-vdW and RPBE are single points on those structures. optB88-vdW is close kin to rev-vdW-DF2, so their agreement shows little, and RPBE has no dispersion, so it binds large fragments too weakly. A star marks what is adsorbed. Each fragment is alone in its cell on a clean face, where a film that grows is crowded and rough. Energies are electronic, with no zero-point energy unless they say so. The slab is Mo66, with its lowest 30 atoms held, in a cell of 1.11 nm² by 25 Å, with a dipole correction. Its k-mesh is 2×2 shifted for structures and 3×3 for energies, which are extrapolated from a Gaussian smearing of 0.2 eV. Each energy had a search for lower electronic states. rev-vdW-DF2's also tested for a magnet, and the other methods have spin only where it found one. Free molecules and solids were relaxed in rev-vdW-DF2 too, in cells and meshes of their own, and each method has one cutoff for them and the slab. Atoms count as bonded within 1.22 times the sum of their covalent radii plus 0.1 Å, and hollows of different stacking aren't told apart. Wavenumbers are with the slab held still, so by the reduced mass the stretch of a bond to one of its atoms is too low, by up to about half where that atom is much the lighter.", "search": "The learned potential PET-MAD relaxed 40 starts, which were made by docking it at random sites. It then tried 16 changes to the lowest. Another learned potential relaxed 48 more starts. DFT relaxed 2 of the proposed structures.", "known_errors": ["Against 9 binding energies of H, O and small molecules on Ru, Rh and Ir, derived from measurements, the mean absolute error was 0.33 eV (29% of the mean size) in rev-vdW-DF2, 0.49 (43%) in r²SCAN+rVV10, 0.33 (29%) in optB88-vdW and 0.29 (25%) in RPBE. In rev-vdW-DF2, all of them were too strong. RPBE's error is mostly that of NH₃ and two alkanes, which it binds too weakly or not at all. In rev-vdW-DF2, 7 differences between them of over 0.2 eV (0.61 on average) were 25% off, and 100% had the right sign. So rev-vdW-DF2 missed our pass mark (0.2 eV and 25%, with differences under 50% off and 85% right in sign). Trends between faces are barely tested. No measured case had a halogen, a precursor or a large ligand, or was on Mo or a compound.", "A random 75 early fragments were searched again, about three times as hard and from another seed. In rev-vdW-DF2 that found a state over 0.1 eV lower (3% of a mean formation energy) in 6 of them, by at most 0.8 eV. The larger ones among them had had about 50 to 65 starts on PET-MAD, where later ones have 112."], "first_starts_that_became_something_else_on_PET-MAD": {"F* + Si*": 4}, "formation_energy_eV": {"reaction": "HF(g) + SiH4(g) → SiF* + 2.5 H2(g)", "rev-vdW-DF2": -3.01, "r²SCAN+rVV10": -3.18, "optB88-vdW": -2.91, "RPBE": -2.54, "range": "0.64 eV, 22% of their mean size (0.27 eV without RPBE)", "signs": "agree"}, "in_rev-vdW-DF2": {"bonded": "Si to 6 Mo", "bonds_to_the_slab_Å": {"Si2–Mo(s)": [2.52, 2.56, 2.64, 2.75, 3.09, 3.1]}, "own_bonds_Å": {"F1–Si2": 1.63}, "bader_charge_e": -0.42, "bader_charges_e": {"F1": -0.88, "Si2": 0.46}, "work_function_eV": {"clean": 4.45, "with_it": 4.77}, "d_band_centre_of_the_bonded_atoms_when_clean_eV": -0.2, "largest_move_of_a_slab_atom_Å": 0.11, "wavenumbers_cm-1": "76 104 182 205 229 791", "poses_and_their_eV_above_it_on_the_structures_mesh": [["Si to 6 Mo", 0.0], ["Si to 4 Mo", 0.68]], "structure_Å": "F1 0.00 0.00 2.31; Si2 0.00 -0.27 0.71; Mo(s) 0.99 -1.79 -1.36; Mo(s) -1.08 0.10 -1.54; Mo(s) -0.09 2.48 -0.69; Mo(s) 1.93 0.64 -0.71; Mo(s) -1.06 -2.59 0.02; Mo(s) -3.00 -0.69 0.02"}, "run_times": ["a search for a fragment's poses with the learned potential PET-MAD (68 atoms): 168 s on 16 vCPUs (Intel Xeon).", "relaxations with a learned potential, and not DFT (68 atoms): 5 s on one shared H100.", "rev-vdW-DF2 relaxation of a slab, 3 runs (66 to 68 atoms): 29 to 78 s each on 16 vCPUs (AMD EPYC, Intel Xeon).", "rev-vdW-DF2 single point on a slab, with a search for lower electronic states, 3 runs (66 to 68 atoms): 16 to 347 s each on 16 vCPUs (AMD EPYC).", "r²SCAN+rVV10 single point on a slab, with a search for lower electronic states, 2 runs (66 to 68 atoms): 117 to 321 s each on 16 vCPUs (AMD EPYC, Intel Xeon).", "optB88-vdW single point on a slab, with a search for lower electronic states, 2 runs (66 to 68 atoms): 36 to 50 s each on 16 vCPUs (AMD EPYC).", "RPBE single point on a slab, with a search for lower electronic states, 2 runs (66 to 68 atoms): 34 to 195 s each on 16 vCPUs (AMD EPYC, Intel Xeon).", "rev-vdW-DF2 force constants of an adsorbate by finite differences in the DFT code (68 atoms): 503 s on 16 vCPUs (Intel Xeon)."]}